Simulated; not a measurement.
{"material": "Pnma TiSi(210) on I4/mmm MoSi₂(001)", "family": "joints between two conductors", "design": {"substrate": "MoSi2", "film": "TiSi", "fit": 1}, "method": "One abrupt interface between two stoichiometric slabs in vacuum, at 0 K, with the film strained to the substrate. Each crystal was relaxed beforehand in r²SCAN+rVV10 in VASP. The learned potential PET-MAD ranked its faces and endings, and with D3 chose the arrangement, and but for a ferromagnet set the film's thinning and inner displacements and each slab's far face, which DFT holds as they are. r²SCAN+rVV10 in our DFT code (PAW, 480 eV, dipole correction) relaxed up to 6 Å on each side of the interface, and the same atoms of each slab alone, for up to three pairs of endings. The values are those of the pair with the highest work of separation less what its two cuts cost in the potential.", "check_against_measurements": {"summary": "The works were compared with published values for 30 pairs. The 6 pairs of solid elements, whose values rest on estimated surface energies, were 0.27 J/m² off (root mean square), but the 24 of a metal on a carbide, nitride or boride, mostly measured as liquid drops and then raised by 28% (the median by which the solid metals' calculated surface energies exceed their liquids' measured surface tensions), were 1.3 J/m² too high on average, and their differences hardly beat predicting none (1.15 against 1.26 J/m²). The work functions of 41 faces, nearly all of elements, were 0.31 eV off, and 0.11 eV too low on average. Works between other compounds, and the distance, are unchecked. About a fifth of the library was added after this comparison: most of its magnets, ordered alloys and semimetals, every crystal of over 24 atoms, and those with Pr, Nd or a noble gas.", "properties": {"work of separation": {"bar": "missed, with an error in a change of 1.18 J/m², against a bar of 0.45 and 1.44 for predicting no change", "least_change_taken_as_resolved": "1.45 J/m²"}, "contact potential": {"bar": "missed, with an error in a change of 0.41 eV, against a bar of 0.30 and 0.82 for predicting no change", "least_change_taken_as_resolved": "0.45 eV"}}}, "warnings": ["Nothing tests whether the two crystals would react, or whether this interface could be grown. Other faces, endings or oxygen contents can give very different values."], "substrate": {"formula": "MoSi2", "space_group": "I4/mmm", "lattice_lengths_A": [3.198, 3.198, 7.817], "face": "(001)", "cells_in_the_ending": 1, "outer_planes_before_relaxing": "Si, Mo at 1.3 Å, Si at 2.6 Å", "bare_work_function_eV": 4.58}, "film": {"formula": "TiSi", "space_group": "Pnma", "lattice_lengths_A": [6.5, 3.627, 4.988], "face": "(210)", "cells_in_the_ending": 1, "outer_planes_before_relaxing": "Ti₂Si₂, Ti₂Si₂ at 0.7 Å, Ti₂Si₂ at 2.5 Å", "bare_work_function_eV": 4.44}, "fit": "2 cells of TiSi(210) on 9 of MoSi₂(001), with [001] along [100], in 92.0 Å² and 161 atoms; the film is strained by −1.5% and −3.8% in the plane and +1.2% along its normal", "values": {"work_of_separation_J_per_m2": 2.54, "shortest_distance_across_A": 2.26, "contact_potential_eV": -0.13}, "standard_errors": {}, "definitions": {"work_of_separation_J_per_m2": "The energy to part the interface into two relaxed slabs, with the film still strained.", "shortest_distance_across_A": "The shortest distance between an atom of the substrate and one of the film.", "contact_potential_eV": "The film's work function less the substrate's, on the bare faces that join."}, "search": ["the learned potential PET-MAD, with D3's dispersion, relaxed 32 placings, and has a work of separation of 2.75 J/m² for this one", "MoSi₂ ends, before relaxing and in one cell of its face, in Si, Mo at 1.3 Å, Si at 2.6 Å", "TiSi ends, before relaxing and in one cell of its face, in Ti₂Si₂, Ti₂Si₂ at 0.7 Å, Ti₂Si₂ at 2.5 Å"], "other_endings": [], "bonding": "shortest distance across 2.26 Å (Si–Si, the film's atom first); contacts within 1.17 times their covalent radii and 0.7 Å of both atoms' shortest: Si–Si 6.5 per nm² at 2.26–2.56 Å, Ti–Si 15.2 per nm² at 2.37–3.12 Å, Si–Mo 3.3 per nm² at 2.77–2.93 Å, Ti–Mo 2.2 per nm² at 3.29–3.31 Å", "structure": {"cell_A": [[9.594, 0.0, 0.0], [0.0, 9.594, 0.0], [0.0, 0.0, 35.84]], "symbols": "Si Mo Si Si Mo Si Si Mo Si Si Mo Si Si Mo Si Si Mo Si Si Mo Si Si Mo Si Si Mo Si Si Mo Si Si Mo Si Si Mo Si Si Mo Si Si Mo Si Si Mo Si Si Mo Si Si Mo Si Si Mo Si Si Mo Si Si Mo Si Si Mo Si Si Mo Si Si Mo Si Si Mo Si Si Mo Si Si Mo Si Si Mo Si Si Si Ti Ti Ti Ti Si Si Si Si Ti Ti Ti Ti Si Si Si Si Ti Ti Ti Ti Si Si Si Si Ti Ti Ti Ti Si Si Si Si Ti Ti Ti Ti Si Si Si Si Ti Ti Ti Ti Si Si Si Si Ti Ti Ti Ti Si Si Si Si Ti Ti Ti Ti Si Si Si Si Ti Ti Ti Ti Si Si Si Si Ti Ti Ti Ti Si Si", "substrate_atoms": 81, "positions_from_the_learned_potential_A": [[1.6, 1.6, 6.58], [9.59, 9.59, 7.82], [1.6, 1.6, 9.07], [3.2, 3.2, 10.37], [1.6, 1.6, 11.65], [9.58, 9.59, 12.95], [1.6, 1.59, 14.15], [0.02, 0.02, 15.59], [1.67, 1.71, 16.6], [1.6, 4.79, 6.58], [9.59, 3.2, 7.82], [1.6, 4.8, 9.07], [3.2, 6.4, 10.37], [1.6, 4.8, 11.65], [9.57, 3.2, 12.9], [1.59, 4.81, 14.17], [9.58, 3.18, 15.36], [1.51, 4.64, 16.64], [1.6, 7.99, 6.58], [9.59, 6.39, 7.82], [1.6, 7.99, 9.07], [3.2, 0.0, 10.37], [1.6, 7.99, 11.65], [9.58, 6.4, 12.94], [1.6, 7.99, 14.21], [0.01, 6.41, 15.53], [1.83, 8.02, 16.69], [4.8, 1.6, 6.58], [3.2, 9.59, 7.82], [4.8, 1.6, 9.07], [6.4, 3.2, 10.37], [4.8, 1.6, 11.65], [3.22, 9.59, 12.91], [4.84, 1.6, 14.24], [3.21, 0.03, 15.41], [4.48, 1.69, 16.82], [4.8, 4.79, 6.58], [3.2, 3.2, 7.82], [4.8, 4.8, 9.07], [6.4, 6.4, 10.37], [4.8, 4.8, 11.65], [3.22, 3.21, 12.91], [4.84, 4.81, 14.28], [3.19, 3.22, 15.43], [4.68, 4.68, 16.9], [4.8, 7.99, 6.58], [3.2, 6.39, 7.82], [4.8, 7.99, 9.07], [6.4, 0.0, 10.37], [4.8, 7.99, 11.65], [3.21, 6.39, 12.93], [4.82, 7.97, 14.26], [3.18, 6.35, 15.47], [4.56, 8.03, 16.76], [8.0, 1.6, 6.58], [6.4, 9.59, 7.82], [8.0, 1.6, 9.07], [9.59, 3.2, 10.37], [7.99, 1.6, 11.65], [6.39, 9.59, 12.95], [7.96, 1.56, 14.26], [6.38, 0.0, 15.58], [8.08, 1.66, 16.81], [8.0, 4.79, 6.58], [6.4, 3.2, 7.82], [8.0, 4.8, 9.07], [9.59, 6.4, 10.37], [7.99, 4.8, 11.65], [6.4, 3.2, 12.94], [7.95, 4.83, 14.24], [6.4, 3.19, 15.53], [8.13, 4.69, 16.72], [8.0, 7.99, 6.58], [6.4, 6.39, 7.82], [8.0, 7.99, 9.07], [9.59, 0.0, 10.37], [7.99, 7.99, 11.65], [6.4, 6.4, 12.95], [7.97, 8.01, 14.31], [6.41, 6.41, 15.63], [8.09, 8.02, 16.88], [3.79, 8.31, 29.26], [4.75, 3.51, 29.26], [4.87, 5.97, 28.81], [3.67, 1.17, 28.81], [1.3, 8.86, 28.32], [2.44, 4.06, 28.32], [2.42, 6.6, 28.45], [1.32, 1.8, 28.45], [3.73, 5.68, 26.62], [4.81, 0.89, 26.62], [4.82, 3.4, 26.55], [3.71, 8.2, 26.55], [1.28, 6.28, 25.98], [2.46, 1.49, 25.98], [2.34, 3.99, 25.81], [1.4, 8.79, 25.81], [3.77, 3.07, 24.2], [4.77, 7.87, 24.2], [4.84, 0.79, 24.07], [3.7, 5.58, 24.07], [1.3, 3.66, 23.53], [2.44, 8.45, 23.53], [2.38, 1.37, 23.42], [1.37, 6.17, 23.38], [3.8, 0.47, 21.75], [4.74, 5.24, 21.84], [4.85, 7.75, 21.64], [3.68, 2.96, 21.63], [1.31, 1.07, 21.16], [2.43, 5.85, 21.04], [2.4, 8.37, 21.02], [1.36, 3.58, 20.94], [3.77, 7.48, 19.31], [4.83, 2.63, 19.25], [4.75, 5.12, 19.42], [3.72, 0.36, 19.13], [1.12, 7.96, 18.94], [2.48, 3.23, 18.66], [2.55, 5.88, 18.25], [1.33, 0.81, 18.65], [8.58, 8.31, 29.26], [9.55, 3.51, 29.26], [0.07, 5.97, 28.81], [8.47, 1.17, 28.81], [6.1, 8.86, 28.32], [7.23, 4.06, 28.32], [7.22, 6.6, 28.45], [6.11, 1.8, 28.45], [8.53, 5.68, 26.62], [0.01, 0.89, 26.62], [0.03, 3.4, 26.55], [8.51, 8.2, 26.55], [6.08, 6.28, 25.98], [7.25, 1.49, 25.98], [7.13, 3.99, 25.81], [6.2, 8.79, 25.81], [8.56, 3.07, 24.2], [9.57, 7.87, 24.2], [0.04, 0.79, 24.07], [8.5, 5.58, 24.07], [6.09, 3.66, 23.53], [7.24, 8.45, 23.53], [7.15, 1.38, 23.38], [6.18, 6.18, 23.42], [8.57, 0.45, 21.75], [9.54, 5.26, 21.71], [0.04, 7.76, 21.62], [8.49, 2.96, 21.62], [6.1, 1.03, 20.98], [7.19, 5.82, 21.07], [7.15, 8.34, 20.97], [6.14, 3.54, 21.0], [8.43, 7.3, 19.31], [9.59, 2.6, 19.29], [0.09, 5.11, 19.01], [8.47, 0.3, 19.18], [6.1, 8.06, 18.67], [7.27, 3.24, 18.75], [6.87, 5.73, 18.34], [6.18, 0.91, 18.28]], "relaxed_positions_A": [[1.6, 1.6, 6.58], [9.59, 9.59, 7.82], [1.6, 1.6, 9.07], [3.2, 3.2, 10.37], [1.6, 1.6, 11.65], [9.58, 9.59, 12.95], [1.59, 1.6, 14.18], [0.02, 0.01, 15.66], [1.7, 1.66, 16.61], [1.6, 4.79, 6.58], [9.59, 3.2, 7.82], [1.6, 4.8, 9.07], [3.2, 6.4, 10.37], [1.6, 4.8, 11.65], [9.57, 3.2, 12.93], [1.59, 4.8, 14.2], [9.58, 3.19, 15.45], [1.52, 4.68, 16.66], [1.6, 7.99, 6.58], [9.59, 6.39, 7.82], [1.6, 7.99, 9.07], [3.2, 0.0, 10.37], [1.6, 7.99, 11.65], [9.58, 6.4, 12.95], [1.6, 7.98, 14.26], [0.01, 6.4, 15.58], [1.85, 8.03, 16.74], [4.8, 1.6, 6.58], [3.2, 9.59, 7.82], [4.8, 1.6, 9.07], [6.4, 3.2, 10.37], [4.8, 1.6, 11.65], [3.21, 9.59, 12.92], [4.84, 1.61, 14.26], [3.22, 0.02, 15.44], [4.52, 1.67, 16.83], [4.8, 4.79, 6.58], [3.2, 3.2, 7.82], [4.8, 4.8, 9.07], [6.4, 6.4, 10.37], [4.8, 4.8, 11.65], [3.21, 3.2, 12.92], [4.84, 4.81, 14.3], [3.18, 3.22, 15.48], [4.71, 4.65, 16.95], [4.8, 7.99, 6.58], [3.2, 6.39, 7.82], [4.8, 7.99, 9.07], [6.4, 0.0, 10.37], [4.8, 7.99, 11.65], [3.21, 6.39, 12.94], [4.82, 7.97, 14.28], [3.19, 6.34, 15.52], [4.56, 8.06, 16.8], [8.0, 1.6, 6.58], [6.4, 9.59, 7.82], [8.0, 1.6, 9.07], [9.59, 3.2, 10.37], [7.99, 1.6, 11.65], [6.39, 9.59, 12.96], [7.97, 1.56, 14.29], [6.38, -0.01, 15.63], [8.03, 1.63, 16.82], [8.0, 4.79, 6.58], [6.4, 3.2, 7.82], [8.0, 4.8, 9.07], [9.59, 6.4, 10.37], [7.99, 4.8, 11.65], [6.4, 3.2, 12.95], [7.96, 4.82, 14.28], [6.41, 3.19, 15.57], [8.09, 4.72, 16.75], [8.0, 7.99, 6.58], [6.4, 6.39, 7.82], [8.0, 7.99, 9.07], [9.59, 0.0, 10.37], [7.99, 7.99, 11.65], [6.4, 6.4, 12.95], [7.97, 8.01, 14.34], [6.4, 6.43, 15.7], [8.08, 8.01, 16.94], [3.75, 8.31, 29.34], [4.72, 3.51, 29.34], [4.83, 5.97, 28.89], [3.64, 1.17, 28.89], [1.27, 8.85, 28.4], [2.41, 4.06, 28.39], [2.39, 6.59, 28.52], [1.29, 1.8, 28.52], [3.7, 5.68, 26.69], [4.78, 0.88, 26.69], [4.79, 3.39, 26.62], [3.68, 8.19, 26.62], [1.25, 6.28, 26.06], [2.43, 1.48, 26.06], [2.3, 3.99, 25.88], [1.37, 8.79, 25.89], [3.74, 3.07, 24.27], [4.74, 7.87, 24.28], [4.81, 0.78, 24.14], [3.67, 5.58, 24.14], [1.27, 3.65, 23.6], [2.41, 8.45, 23.6], [2.34, 1.37, 23.47], [1.34, 6.16, 23.43], [3.76, 0.43, 21.81], [4.71, 5.2, 21.91], [4.82, 7.72, 21.72], [3.64, 2.92, 21.69], [1.27, 1.01, 21.18], [2.4, 5.78, 21.08], [2.37, 8.31, 21.07], [1.33, 3.52, 20.98], [3.78, 7.42, 19.38], [4.76, 2.56, 19.33], [4.72, 5.04, 19.48], [3.65, 0.29, 19.15], [1.11, 7.9, 18.99], [2.43, 3.15, 18.68], [2.54, 5.82, 18.33], [1.26, 0.73, 18.63], [8.55, 8.31, 29.34], [9.52, 3.51, 29.34], [0.04, 5.97, 28.89], [8.43, 1.17, 28.89], [6.07, 8.85, 28.4], [7.2, 4.06, 28.39], [7.19, 6.59, 28.52], [6.08, 1.8, 28.52], [8.49, 5.68, 26.69], [-0.02, 0.88, 26.69], [-0.0, 3.39, 26.62], [8.48, 8.19, 26.62], [6.05, 6.28, 26.06], [7.22, 1.48, 26.06], [7.1, 3.99, 25.88], [6.17, 8.79, 25.89], [8.53, 3.07, 24.27], [9.54, 7.87, 24.28], [0.01, 0.78, 24.14], [8.46, 5.58, 24.14], [6.06, 3.65, 23.6], [7.21, 8.45, 23.6], [7.12, 1.37, 23.44], [6.16, 6.17, 23.47], [8.53, 0.41, 21.8], [9.51, 5.2, 21.77], [0.01, 7.71, 21.67], [8.44, 2.92, 21.66], [6.06, 0.99, 21.07], [7.16, 5.77, 21.12], [7.12, 8.3, 21.02], [6.1, 3.5, 21.05], [8.41, 7.22, 19.35], [9.55, 2.53, 19.31], [0.04, 5.03, 19.05], [8.42, 0.23, 19.2], [6.1, 8.03, 18.72], [7.22, 3.21, 18.78], [6.78, 5.69, 18.35], [6.13, 0.87, 18.37]], "largest_force_eV_per_A": 0.036}, "run_times": ["structure search with the learned potential PET-MAD and D3 (161 atoms): 230 s on 16 vCPUs (AMD EPYC).", "r²SCAN+rVV10 relaxation of a slab in our DFT code, 3 runs (80 to 161 atoms): 36 to 272 s each on 16 vCPUs (AMD EPYC).", "r²SCAN+rVV10 single point of a slab in our DFT code, 3 runs (80 to 161 atoms): 23 to 281 s each on 16 vCPUs (AMD EPYC, Intel Xeon)."]}